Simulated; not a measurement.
{"formula": "CsKCa2Bi2", "space_group": "P4mm", "property": "orbital make-up of the electronic states", "method": {"name": "r²SCAN+rVV10, with Löwdin's projections of the states", "program": "our DFT code", "known_error": "In our tests on 61 crystals, our DFT code and VASP agreed within 0.05 eV on a centre and 1 point on a share nine times in ten, but another choice of orbitals often changes a share by 10 to 60% of itself, and typically moves a centre by 0.1 eV, or by 0.3 for an early metal's d and 0.7 for a metal's p."}, "notes": ["Our DFT code projects the states on free atoms' orbitals, made orthogonal by Löwdin's method, and our own script averages over energy, so counts and shares are approximate.", "A shell's centre is the mean energy of the middle 80% of its filled states, over all its element's atoms, and its marks are the means around their 10% and 90% points. Its count includes its share of the bonds, so a formally empty shell has one too.", "Energies are from the valence-band top, and states are counted down to −17 eV. A shell may have gaps between its marks, so its centre is a mean and needn't be a level. Weight in a distant band can pull a mark far out, and the centre too.", "The shares of the highest filled and the lowest empty state are means over any states that are degenerate with them. Those within 0.3 eV can differ, since a flatter band nearby can outweigh that state.", "The empty d shell of Ca is projected on for the shares, and not for the counts.", "The empty d shell of Cs isn't projected on, so the other atoms' shares take in part of that weight.", "The d shell of Ca is wide enough to take in part of the neighbours' states, so its weight in the filled states can be too high.", "These states are calculated without spin–orbit coupling, which would split Bi 6p and Cs 5p.", "The remaining notes are on the crystal's structure and ground state.", "Without spin–orbit coupling, the gap in r²SCAN+rVV10 of a compound of Pb, Bi or Po can be far wider than the real one, as it is in PbTe and Bi₂Te₃.", "With spin–orbit coupling a gap in r²SCAN+rVV10 is usually too narrow, so it needn't be nearer the real one than the gap without."], "caution": "Some of these results are doubtful; see the notes after them.", "structure": {"cell": {"a": 5.433, "c": 8.64}, "sites": [["Cs", "1a", 0, 0, 0], ["K", "1b", 0.5, 0.5, 0.2733], ["Ca", "2c", 0.5, 0, 0.6343], ["Bi", "1a", 0, 0, 0.4368], ["Bi", "1b", 0.5, 0.5, 0.8346]], "relaxed_in": "r²SCAN+rVV10", "starting_structure": "a calculated one from the Open Quantum Materials Database"}, "values": {"filled_shells": {"Cs 5p": {"electrons_per_atom": 6.0, "centre_eV": -8.9, "lower_mark_eV": -9.4, "upper_mark_eV": -8.7}, "K 3p": {"electrons_per_atom": 6.0, "centre_eV": -14.74, "lower_mark_eV": -14.8, "upper_mark_eV": -14.7}, "Bi 6s": {"electrons_per_atom": 1.8, "centre_eV": -9.19, "lower_mark_eV": -9.5, "upper_mark_eV": -8.7}, "Bi 6p": {"electrons_per_atom": 4.9, "centre_eV": -0.53, "lower_mark_eV": -1.5, "upper_mark_eV": -0.1}}, "shares_within_0.3_eV_of_the_valence_band_top_percent": {"Bi 6p": 80, "Ca 3d": 16, "the rest": 5}, "shares_within_0.3_eV_of_the_conduction_band_bottom_percent": {"Bi 6s": 22, "Bi 6p": 6, "Ca 3d": 4, "the rest": 69}, "shares_of_the_highest_filled_state_percent": {"Bi 6p": 79, "Ca 3d": 17, "Bi 6s": 1, "the rest": 4}, "shares_of_the_lowest_empty_state_percent": {"Bi 6s": 24, "Bi 6p": 1, "the rest": 74}}, "ground_state": {"method": "r²SCAN+rVV10", "program": "our DFT code", "energy_above_hull_meV_per_atom": 14, "magnetic_order": "none"}, "notes_on_the_results": {"notes": ["The highest energy at which Cs 5p holds most of the states is −8.56 eV, and the next band begins 6.85 eV above that. The highest energy at which K 3p holds most of the states is −14.71 eV, and the next band begins 5.05 eV above that.", "The rest of the states lies in shells that aren't named, such as most elements' outer s, or in no orbital, as between the atoms. At the conduction-band bottom it is so large that the named shells are a poor description. Most metals' empty p shells aren't projected on, so their neighbours' counts and shares take in part of that weight."]}, "run_times": {"this_property": ["Our DFT code, r²SCAN+rVV10 single point with density of states, 2 runs (6 atoms, 75 k-points, 700-point k-mesh for the density of states): 11 to 16 s each on 16 vCPUs (Intel Xeon).", "Of these, the runs added for the analysis of the shells (methods run: r²SCAN+rVV10) used 4.3 vCPU-minutes.", "Of these, the runs added for the analysis of the band edges (methods run: r²SCAN+rVV10) used 2.9 vCPU-minutes.", "A calculation may also rest on runs that weren't added for it."]}}